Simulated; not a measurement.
{"formula": "Zr5Ga", "space_group": "Cmmm", "property": "surface energy and work function", "of": {"face": "(1 1 0)", "terminations": ["half a plane of Zr, with Ga at 0.68 Å beneath it as cut", "half a plane of Zr, with Zr at 0.74 Å and Zr at 1.41 Å beneath it as cut"]}, "method": {"name": "r²SCAN on a slab", "program": "dft", "known_error": "In our r²SCAN tests, work functions were 0.2 eV too low on average and up to 0.7 (37 faces of 16 crystals), and five elements' mean surface energies within 21% of measurement; compounds' are untested."}, "notes": ["The surface stress is rough: in our test on one face of a metal, it went from 0.8 to 1.9 N/m with the mesh and the thickness.", "The cut leaves half of one plane on each side, and a face that ends in a whole plane can have very different values.", "The cut breaks 29.1 Zr–Zr (3.10 to 3.24 Å) and 16.2 Zr–Ga (3.09 to 3.10 Å) bonds per nm², for the two new faces together.", "The slab's two sides differ, so its energy and stress are their means, and any pair of numbers is in the order of the terminations.", "The slab is bare and stoichiometric. A learned potential (PET-OMat) chose its cut and starting positions, from which r²SCAN relaxed it, with its middle held. A reconstruction may have been missed, and no other thickness was tried."], "structure": {"cell": {"a": 4.389, "b": 13.462, "c": 4.371}, "sites": [["Zr", "2a", 0, 0, 0], ["Zr", "4i", 0, 0.3379, 0], ["Zr", "4j", 0, 0.1613, 0.5], ["Ga", "2c", 0.5, 0, 0.5]], "relaxed_in": "r²SCAN", "starting_structure": "a calculated one from the Alexandria database", "slab": {"atoms": 48, "thickness_A": 16.7, "surface_cell": {"a": 4.37, "b": 14.16, "gamma": 90.0}}}, "values": {"mean_surface_energy_J_per_m2": 1.81, "work_function_eV": [3.6, 3.47], "mean_tensile_surface_stress_averaged_over_directions_N_per_m": 1.6, "outer_atoms_move_out_from_slab_middle_A": [{"Zr": -0.18}, {"Zr": -0.13}]}, "ground_state": {"method": "r²SCAN", "program": "dft", "energy_above_hull_meV_per_atom": 70, "magnetic_order": "none"}, "notes_on_the_results": {"notes": ["Another cut of this face gives 1.78 J/m², as the mean of its two sides.", "Another cut of this face gives 1.85 J/m²."]}, "run_times": {"this_property": ["The learned potential PET-OMat, first guess at the structure, which DFT may not use (6 atoms): 7 s on 4 vCPUs (AMD EPYC).", "The learned potential PET-OMat, screening and relaxations of candidate slabs, 3 runs (at most 112 atoms): from 28 s (1 face) to 3.3 min (13 faces) on 16 vCPUs, summing to 4.3 min.", "r²SCAN relaxation in a fixed cell, 5 runs (cell with vacuum): from 12 s (12 atoms, 81 k-points, 4 steps) to 4.2 min (48 atoms, 27 k-points, 6 steps) on 16 vCPUs, summing to 7.9 min.", "r²SCAN single point, 9 runs: from 8 s (6 atoms, 1,560 k-points) to 3.2 min (48 atoms, 52 k-points, cell with vacuum) on 16 vCPUs, summing to 8.2 min.", "Together these used 5.5 vCPU-hours.", "These runs were for 5 cuts of its faces together."]}}